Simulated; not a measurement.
{"formula": "BaCa3Pd", "space_group": "I4mm", "property": "orbital make-up of the electronic states", "method": {"name": "r²SCAN+rVV10, with Löwdin's projections of the states", "program": "our DFT code", "known_error": "In our tests on 61 crystals, our DFT code and VASP agreed within 0.05 eV on a centre and 1 point on a share nine times in ten, but another choice of orbitals often changes a share by 10 to 60% of itself, and typically moves a centre by 0.1 eV, or by 0.3 for an early metal's d and 0.7 for a metal's p."}, "notes": ["Our DFT code projects the states on free atoms' orbitals, made orthogonal by Löwdin's method, and our own script averages over energy, so counts and shares are approximate.", "A shell's centre is the mean energy of the middle 80% of its filled states, over all its element's atoms, and its marks are the means around their 10% and 90% points. Its count includes its share of the bonds, so a formally empty shell has one too.", "Energies are from the Fermi level, and states are counted down to −12 eV, or −17 for Ba 5p. A shell may have gaps between its marks, so its centre is a mean and needn't be a level. Weight in a distant band can pull a mark far out, and the centre too.", "Densities of states are of both spins, and are converged to about 5%, except beside narrow peaks and in dips. Those at the Fermi level are averaged over about 0.1 eV, so beside a steep edge they take in its tail.", "The rest of the states lies in shells that aren't named, such as most elements' outer s, or in no orbital, as between the atoms. Most metals' empty p shells aren't projected on, so their neighbours' counts and shares take in part of that weight.", "The empty d shells of Ba and Ca are projected on for the shares, and not for the counts.", "The d shells of Ba and Ca are wide enough to take in part of the neighbours' states, so their weight at the Fermi level can be too high.", "These states are calculated without spin–orbit coupling, which would split Ba 5p."], "caution": "The crystal's structure or ground state is in some doubt; see the notes after the results.", "values": {"filled_shells": {"Ba 5p": {"electrons_per_atom": 6.0, "centre_eV": -14.32, "lower_mark_eV": -14.4, "upper_mark_eV": -14.3}, "Pd 4d": {"electrons_per_atom": 9.7, "centre_eV": -3.18, "lower_mark_eV": -3.3, "upper_mark_eV": -3.0}}, "states_at_the_fermi_level_per_eV_per_atom": 0.74, "mean_states_per_eV_per_atom_in_ranges_from_the_fermi_level": {"−1.5 to 0 eV": 0.61, "−0.3 to 0 eV": 0.69, "0 to 0.3 eV": 0.82, "0 to 1.5 eV": 1.12}, "shares_at_the_fermi_level_percent": {"Ca 3d": 37, "Ba 5d": 30, "Pd 4d": 1, "the rest": 32}, "states_at_the_fermi_level_per_eV_per_atom_of_its_element": {"Ba 5d": 1.09, "Ca 3d": 0.45, "Pd 4d": 0.048}}, "structure": {"cell": {"a": 5.784, "c": 11.698}, "sites": [["Ba", "2a", 0, 0, 0], ["Ca", "2a", 0, 0, 0.5022], ["Ca", "4b", 0, 0.5, 0.2503], ["Pd", "2a", 0, 0, 0.2633]], "relaxed_in": "r²SCAN+rVV10", "starting_structure": "a calculated one from the Open Quantum Materials Database"}, "ground_state": {"method": "r²SCAN+rVV10", "program": "our DFT code", "energy_above_hull_meV_per_atom": 44, "magnetic_order": "ferromagnetic", "kind_of_order_is_decided_in_this_method": false}, "notes_on_the_results": {"notes": ["Within 1.5 eV of the Fermi level the density of states, per eV and atom and averaged over about 0.1 eV, is highest (1.45) at +1.05 eV. Within 1.5 eV of the Fermi level it is lowest (0.42) at −1.40 eV.", "The remaining notes are on the crystal's structure and ground state.", "The magnetic order is undecided, since no order with opposed spins was tried. DFT often gives a metal weak moments that the real one lacks, so this one's may not be real."]}, "run_times": {"this_property": ["Our DFT code, r²SCAN+rVV10 single point with density of states, 2 runs (5 atoms, 7×7×7 k-mesh, 13×13×13 k-mesh for the density of states, spin-polarised): 32 to 57 s each on 16 vCPUs.", "Of these, the runs added for the analysis of the shells (methods run: r²SCAN+rVV10) used 15 vCPU-minutes.", "Of these, the runs added for the analysis of the Fermi level (methods run: r²SCAN+rVV10) used 8.5 vCPU-minutes.", "A calculation may also rest on runs that weren't added for it."]}}